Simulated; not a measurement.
{"formula": "KPO2F2", "space_group": "Pnma", "property": "elastic stiffness", "method": {"name": "r²SCAN, from the stresses under strains of about 1% with the atoms relaxed, at 0 K", "program": "dft", "known_error": "In our tests of r²SCAN on semiconductors and insulators without moments, the bulk modulus was typically 6% from the measured one (167 crystals), and the shear modulus 4%, mostly too high (57)."}, "notes": ["The constants are the independent ones, in Voigt's notation, with x along a and y in the plane of a and b.", "The first three moduli are a polycrystal's, as Hill's means of Reuss's and Voigt's bounds, and they give the sound speeds and the Debye temperature. The hydrostatic bulk modulus is a single crystal's, in the limit of zero pressure. The minimum conductivity is Cahill's estimate of what vibrations alone would carry in the same solid fully disordered, at high temperature, and isn't the crystal's.", "An elastically stable crystal can still have unstable vibrations.", "The remaining notes are on the crystal's structure and ground state.", "The gap in r²SCAN is typically 20 to 30% too narrow, by our tests."], "caution": "Some of these results are doubtful; see the notes after them.", "structure": {"cell": {"a": 7.803, "b": 6.218, "c": 7.624}, "sites": [["K", "4c", 0.145, 0.25, 0.1396], ["P", "4c", 0.1012, 0.25, 0.6902], ["O", "8d", 0.1039, 0.0419, 0.7834], ["F", "4c", 0.2492, 0.25, 0.5501], ["F", "4c", 0.4479, 0.25, 0.9442]], "relaxed_in": "r²SCAN", "starting_structure": "a measured one from the Crystallography Open Database"}, "values": {"bulk_modulus_GPa": 19.5, "shear_modulus_GPa": 6.7, "young_modulus_GPa": 18.0, "poisson_ratio": 0.35, "elastically_stable": true, "elastic_constants_GPa": {"C11": 18.8, "C12": 21.1, "C13": 14.5, "C22": 42.1, "C23": 19.5, "C33": 25.8, "C44": 4.8, "C55": 9.2, "C66": 14.4}, "density_g_per_cm3": 2.51, "hydrostatic_bulk_modulus_GPa": 17.2, "bulk_modulus_bounds_GPa": [17.2, 21.9], "shear_modulus_bounds_GPa": [5.6, 7.8], "bulk_over_shear_modulus": 2.92, "young_moduli_along_x_y_z_GPa": [6.9, 17.7, 14.1], "linear_compressibilities_along_x_y_z_per_TPa": [50.4, -9.76, 17.8], "longitudinal_sound_speed_km_per_s": 3.36, "transverse_sound_speed_km_per_s": 1.63, "mean_sound_speed_km_per_s": 1.83, "debye_temperature_K": 219, "minimum_lattice_thermal_conductivity_W_per_m_K": 0.6}, "ground_state": {"method": "r²SCAN", "program": "dft", "energy_above_hull_meV_per_atom": 4, "magnetic_order": "none"}, "notes_on_the_results": {"notes": ["The crystal is so anisotropic that its polycrystal's shear modulus, and what follows from that, is only a rough guide."]}, "run_times": {"this_property": ["r²SCAN relaxation in a fixed cell for the elastic constants, 7 runs (24 atoms, 54 k-points): from 10 s (1 step) to 26 s (7 steps) on 16 vCPUs (AMD EPYC), summing to 2.3 min."]}}